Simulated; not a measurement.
{"formula": "Dy2Mo2O7", "space_group": "I4_1/a", "property": "surface energy and band edges", "of": {"face": "(1 0 1)", "terminations": ["3 O, with O at 0.22 Å beneath it as cut", "3 O, with DyMo3 at 0.52 Å beneath it as cut"]}, "method": {"name": "r²SCAN+U (U = 2.7 eV on Mo) on a slab", "program": "our DFT code"}, "notes": ["The cut breaks 8.7 Dy–O (2.23 to 2.52 Å) and 6.5 Mo–O (2.00 to 2.07 Å) bonds per nm², for the two new faces together.", "The slab's two sides differ, so its energy and stress are their means, and any pair of numbers is in the order of the terminations.", "With a U, the d or f electrons at a face may have several states, and no other was sought.", "The slab is bare and stoichiometric. A learned potential (PET-OMat) chose its cut.", "The remaining notes are on the crystal's structure and ground state.", "Dy is calculated as trivalent, with its 4f electrons held in the core, so their moment and levels are left out. Its PAW file is pslibrary's, regenerated with an added f projector that was set by agreement with VASP.", "The gap in r²SCAN+U may be too narrow, but a U on Mo or W can also open a gap in a crystal that is really a metal.", "r²SCAN+U can choose the wrong magnetic order, or give one to a crystal that really has none.", "With a U, an order of the d orbitals can distort a crystal far more than it really does."], "caution": "Some of these results are doubtful; see the notes after them.", "structure": {"origin_choice": 2, "cell": {"a": 7.279, "c": 10.265}, "sites": [["Dy", "8c", 0, 0, 0], ["Mo", "8d", 0, 0, 0.5], ["O", "4a", 0, 0.25, 0.125], ["O", "8e", 0, 0.25, 0.4124], ["O", "16f", 0.211, 0.0335, 0.633]], "relaxed_in": "r²SCAN+U (U = 2.7 eV on Mo)", "starting_structure": "a calculated one from the Materials Project", "slab": {"atoms": 66, "thickness_A": 17.8, "surface_cell": {"a": 7.27, "b": 7.27, "gamma": 119.9}}}, "values": {"mean_surface_energy_J_per_m2": null, "ionisation_energy_eV": null, "electron_affinity_eV": null}, "ground_state": {"method": "r²SCAN+U", "program": "our DFT code", "energy_above_hull_meV_per_atom": 0, "magnetic_order_without_4f_moments": "ferromagnetic"}, "notes_on_the_results": {"notes": ["Those differ slightly, which adds to the error of any difference between the runs, and can by itself fail a check.", "As cut, the slab has an electric field inside, from a polar cut or from charge that passes between its sides, and it wasn't relaxed. Another termination of this face needn't have one. Such a field tilts a slab's levels, and makes its energy depend on its thickness. So its figures are unreliable, and none is given as a value.", "The remaining notes are on the crystal's structure and ground state.", "The crystal's relaxation began in space group Fd-3m with 22 atoms in the primitive cell, and didn't keep that symmetry.", "The gap depends on the magnetic order: on the k-points of the final runs in r²SCAN+U, an order with opposed spins at +9.0 meV per Mo has a gap about 0.3 eV wider than the given order's."], "on_the_method": {"known_error": "None applies, since it gives no value."}}, "run_times": {"this_property": ["The learned potential PET-OMat, first guess at the structure, which DFT may not use (22 atoms): 10 s on 4 vCPUs (AMD EPYC).", "The learned potential PET-OMat, screening and relaxations of candidate slabs, 6 runs: from 14 s (at most 96 atoms) to 7.8 min (at most 96 atoms, 8 faces) on 16 vCPUs (AMD EPYC), summing to 17 min.", "Our DFT code, r²SCAN+U single point, 14 runs (spin-polarised): from 19 s (22 atoms, 96 k-points) to 13 min (66 atoms, 64 k-points, cell with vacuum) on 16 vCPUs (AMD EPYC), summing to 36 min.", "Our DFT code, r²SCAN+U single point, 4 runs (spin-polarised, cell with vacuum): from 18 min (110 atoms, 48 k-points) to 45 min (176 atoms, 32 k-points) on 32 vCPUs (AMD EPYC), summing to 2.2 h.", "Our DFT code, r²SCAN+U relaxation in a fixed cell, 6 runs (spin-polarised): from 96 s (22 atoms, 120 k-points, 6 steps) to 23 min (110 atoms, 12 k-points, cell with vacuum, 15 steps) on 16 vCPUs (AMD EPYC), summing to 53 min.", "Our DFT code, r²SCAN+U single point with band energies, 2 runs (110 atoms, 12 k-points, bands at 17 k-points, spin-polarised, cell with vacuum): 7.0 to 7.1 min each on 16 vCPUs (AMD EPYC).", "Our DFT code, r²SCAN+U single point with band energies, 2 runs (22 atoms, bands at 1 k-point, spin-polarised): 15 s (3×3×3 k-mesh) and 21 s (4×4×4 k-mesh) on 4 vCPUs (AMD EPYC).", "Our DFT code, HSE06 single point with band energies, 2 runs (22 atoms, 3×3×3 k-mesh, bands at 2 k-points, spin-polarised): 2.2 to 3.1 min each on 16 vCPUs (AMD EPYC).", "Our DFT code, PBEsol+U single point, 2 runs (22 atoms, 2×2×2 k-mesh, spin-polarised): 10 to 12 s each on 4 vCPUs (AMD EPYC).", "Our DFT code, PBEsol+U search for the lowest filling of the orbitals (22 atoms, 2×2×2 k-mesh, spin-polarised, light settings): 56 s on 4 vCPUs (AMD EPYC).", "Our DFT code, HSE06 single point (66 atoms, 6 k-points, spin-polarised, cell with vacuum): 85 min on 32 vCPUs (AMD EPYC).", "Our DFT code, r²SCAN+U single point, 4 runs (spin-polarised, cell with vacuum): from 17 min (110 atoms, 12 k-points) to 66 min (176 atoms, 8 k-points) on 32 vCPUs, summing to 2.5 h.", "Together these used 230 vCPU-hours.", "These runs were for 6 cuts of its faces together."]}}